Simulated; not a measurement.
{"defect": "N in place of O", "place": "1.7 Å from the electrode's outer plane at interface 1", "stack": "monoclinic HfO₂(010) between W(110) electrodes with 5.6 more O per nm²", "series": ["N in place of O, in a stack of monoclinic HfO₂(010) between W(110) electrodes with 5.6 more O per nm², by its depth", "Impurities in place of O at interface 1, in a stack of monoclinic HfO₂(010) between W(110) electrodes with 5.6 more O per nm², by the element", "N in place of O at the interface, for monoclinic HfO₂ between electrodes, by the electrode"], "model": "The clean cell has 255 atoms and an area of 107 Å², with sides of 10.6 and 10.2 Å. It repeats the electrode and the oxide with no vacuum, so it's a shorted capacitor with two interfaces, whose outer planes of metal are 21.5 Å apart. The electrode is 5 atomic planes of bcc W(110). It's strained by +1.9% and −1.6% in the plane, to fit the oxide, which has r²SCAN's lattice. The oxide has 6 O atoms beyond its formula for each interface. From interface 1 to 2, its planes of 8 cations have 14, 16, 16, 16, 16, 16, 16 and 14 O atoms before, between and after them. The learned potential PET-MAD annealed its faces from 2200 K, with springs that kept the electrode whole and the layers from mixing. r²SCAN took the lowest of 3 such stacks, tried 28 local disturbances on it (none of the last round lowered it by over 0.06 eV), and relaxed its atoms and period. It is one model, and a real interface has many structures.", "method": "Plane-wave PAW DFT, with waves that fade out about a cutoff of 510 eV and end at 561, a shifted 2×2×1 k-mesh and 0.2 eV of Gaussian smearing, extrapolated to none. The meta-GGA r²SCAN relaxed all the atoms. The screened hybrid HSE06, the meta-GGA LAK and the GGA PBEsol are single points on its structures. Each functional's last run had a search for lower electronic states, and a free spin unless a note says otherwise. A hybrid gives the oxide the widest gap of these, and is the least suited to the metal. The learned potential PET-MAD relaxed 15 starts at this site. r²SCAN relaxed 3 of the resulting forms. Before r²SCAN's lowest form was chosen, another learned potential relaxed 64 distortions of the best so far, and r²SCAN relaxed 3 of the new forms that it gave. The lattice is the clean stack's. Every formation energy includes r²SCAN's step to a 4×4×1 mesh, which is +0.03 eV. The oxide's band edges are its bulk's in the same functional, lined up by the potential at its inner atoms. The cell is neutral, so any charge on the defect comes from the electrodes, whose Fermi level sets it. Every value is for this cell's 9.4 × 10¹³ defects per cm², with no correction to a lone defect. Inside the oxide that density favours smaller charges, lowers a positive defect's levels and raises a negative one's. No value has vibrations or temperature.", "known_errors": "Against 10 measured barriers for electrons, in stacks with stoichiometric interfaces, HSE06 was 1.34 eV off on average (42% of their size), mostly too low. That failed our check, as it did no better between like cases than predicting no change. Against 8 measured barriers for electrons, in stacks with oxidised interfaces, HSE06 was 0.80 eV off on average (25% of their size), mostly too low. That failed our check, as it did no better between like cases than predicting no change. A defect's shift of the barrier had the measured sign in 9 of 9 cases in HSE06, as a median over sites, though 7 of those medians were under 0.1 eV. No formation energy or size of a shift was checked. Where this model's barriers differ from a real gate's, a defect inside the oxide can take another charge there, and its energy differs by about its charge times that. In r²SCAN, doubling the cell's area (at one k-point) lowered the formation energies of charged defects inside the oxide by 0.07 to 0.21 eV in HfO₂ (four cases, averaging 3.5% of their mean size) and by 0.4 to 0.5 eV in SiO₂ (three, 23%). It moved two in amorphous Al₂O₃ by −0.1 and +0.7 eV, the second of which had rebuilt the small cell's glass, and two at an interface by up to 0.06 eV. A harder search, from other random starts, agreed within 0.02 eV in 22 of 23 sampled cases, and lowered one O vacancy in a glass by 1.4 eV (23%). Both used only PET-MAD. Further starts from another learned potential lowered 5 of 50 cases by over 0.1 eV, by a median of 0.4 eV (19%) and up to 4.8, and the method says whether this case had those. No search annealed, so a lower form can still be missed, above all in a glass.", "conventions": "A formation energy exchanges atoms with N₂ molecules and O₂ molecules. Edges and peaks count from the Fermi level, and the near atoms' places from the defect, with z rising through the oxide from interface 1 to 2. The barrier runs from the Fermi level to the oxide's conduction edge. The bands' shift fades towards a far electrode because the two are shorted. The barrier's shift follows that of the bands back to the nearer interface, and a positive one raises the electrode's effective work function. A peak is one in the density of Kohn–Sham states on the oxide's atoms near the defect, between −5 and +2.8 eV, and isn't a charge transition level. An orbital of both spins that lay wholly on those atoms would count as two states.", "the_site_in_the_clean_stack_in_r²SCAN": [{"atom": "O79", "bonds_angstrom": ["Hf 2.10", "Hf 2.13", "W 2.14", "W 2.28"], "bader_charge": -1.32}], "formation_energy_eV": {"HSE06": 2.49, "LAK": 2.63, "r²SCAN": 2.52, "PBEsol": 2.31}, "electron_barrier_of_the_clean_interface_eV": {"HSE06": 1.46, "LAK": 1.19, "r²SCAN": 1.08, "PBEsol": 0.84}, "shift_of_that_barrier_eV": {"HSE06": 0.1, "LAK": 0.1, "r²SCAN": 0.1, "PBEsol": 0.1}, "agreement_of_the_functionals": {"formation_energy": "the same sign in all, with a spread of 0.32 eV, or 13% of its mean size", "shift_of_the_barrier": "the same sign in all, with a spread of 0.00 eV, or 0% of its mean size"}, "relaxed_structure": {"r²SCAN": {"bonds_angstrom": {"N256": {"W68": 2.03, "Hf87": 2.13, "W72": 2.14, "Hf88": 2.15}}, "largest_move_of_a_host_atom_angstrom": {"within 5 Å": 0.08, "beyond": 0.11}, "near_atoms_angstrom": {"N256": [0.0, 0.0, 0.0], "W68": [1.14, 0.23, -1.66], "Hf87": [-1.07, 1.38, 1.22], "W72": [-1.44, -0.3, -1.54], "Hf88": [1.34, -0.84, 1.45], "O245": [0.25, 2.69, 0.17], "O77": [-2.33, 1.39, -0.41], "O102": [0.15, 0.51, 2.7], "O247": [1.27, -2.55, 0.38], "O93": [-0.38, -1.89, 2.2], "O81": [-2.6, -1.33, -0.22], "O80": [2.94, -0.14, -0.13], "W75": [0.86, -2.46, -1.61], "W73": [-1.19, 2.44, -1.78], "O99": [-2.51, 0.4, 2.42], "W69": [1.39, 2.99, -1.59], "O98": [2.79, 0.5, 2.45]}}}, "other_minima_without_the_electronic_search": {"r²SCAN": [{"eV_higher": 0.09, "bonded_to": "two Hf and two W"}, {"eV_higher": 0.31, "bonded_to": "two Hf and two W"}, {"eV_higher": 0.65, "bonded_to": "three W and two Hf"}]}, "electrons": {"HSE06": {"oxide_edges_nearest_the_defect_in_the_clean_stack_eV": {"valence": -4.23, "conduction": 1.46}, "those_edges_as_the_layer_of_defects_shifts_them_eV": {"valence": -4.16, "conduction": 1.52}, "peaks_that_it_adds_in_that_gap": "none found", "bader_electrons_gained_by_the_electrode": -0.32, "bader_charges": {"N256": -1.63, "W68": 0.56, "Hf87": 2.69, "W72": 0.93, "Hf88": 2.71}, "their_changes_from_the_clean_stack": {"W68": 0.1, "Hf87": -0.05, "W72": 0.13, "Hf88": -0.04}, "spin_on_the_near_atoms_muB": 0.0, "shift_of_the_oxide's_bands_eV_by_distance_from_that_interface": {"5 Å": 0.07, "8 Å": 0.07, "11 Å": 0.05, "14 Å": 0.04, "17 Å": 0.02}}, "LAK": {"oxide_edges_nearest_the_defect_in_the_clean_stack_eV": {"valence": -3.62, "conduction": 1.19}, "those_edges_as_the_layer_of_defects_shifts_them_eV": {"valence": -3.56, "conduction": 1.25}, "peaks_that_it_adds_in_that_gap": "none found", "bader_electrons_gained_by_the_electrode": -0.34, "bader_charges": {"N256": -1.67, "W68": 0.57, "Hf87": 2.7, "W72": 0.94, "Hf88": 2.72}, "their_changes_from_the_clean_stack": {"W68": 0.12, "Hf87": -0.04, "W72": 0.15, "Hf88": -0.04}, "spin_on_the_near_atoms_muB": 0.0, "shift_of_the_oxide's_bands_eV_by_distance_from_that_interface": {"5 Å": 0.07, "8 Å": 0.06, "11 Å": 0.05, "14 Å": 0.03, "17 Å": 0.02}}, "r²SCAN": {"oxide_edges_nearest_the_defect_in_the_clean_stack_eV": {"valence": -3.5, "conduction": 1.08}, "those_edges_as_the_layer_of_defects_shifts_them_eV": {"valence": -3.44, "conduction": 1.14}, "peaks_that_it_adds_in_that_gap": "none found", "bader_electrons_gained_by_the_electrode": -0.3, "bader_charges": {"N256": -1.6, "W68": 0.55, "Hf87": 2.65, "W72": 0.91, "Hf88": 2.66}, "their_changes_from_the_clean_stack": {"W68": 0.11, "Hf87": -0.05, "W72": 0.13, "Hf88": -0.04}, "spin_on_the_near_atoms_muB": 0.0, "shift_of_the_oxide's_bands_eV_by_distance_from_that_interface": {"5 Å": 0.07, "8 Å": 0.07, "11 Å": 0.05, "14 Å": 0.03, "17 Å": 0.02}}, "PBEsol": {"oxide_edges_nearest_the_defect_in_the_clean_stack_eV": {"valence": -3.14, "conduction": 0.84}, "those_edges_as_the_layer_of_defects_shifts_them_eV": {"valence": -3.08, "conduction": 0.9}, "peaks_that_it_adds_in_that_gap": "none found", "bader_electrons_gained_by_the_electrode": -0.28, "bader_charges": {"N256": -1.51, "W68": 0.53, "Hf87": 2.53, "W72": 0.87, "Hf88": 2.55}, "their_changes_from_the_clean_stack": {"W68": 0.09, "Hf87": -0.05, "W72": 0.11, "Hf88": -0.04}, "spin_on_the_near_atoms_muB": 0.0, "shift_of_the_oxide's_bands_eV_by_distance_from_that_interface": {"5 Å": 0.06, "8 Å": 0.06, "11 Å": 0.05, "14 Å": 0.03, "17 Å": 0.02}}}, "run_times": ["search of the defect's forms with the learned potential PET-MAD (255 atoms): 357 s on 16 vCPUs (AMD EPYC).", "relaxation with r²SCAN, 7 runs (255 atoms): 265 to 1,028 s each on 16 vCPUs (AMD EPYC, Intel Xeon).", "single point with r²SCAN, 4 runs (255 atoms): 250 to 1,595 s each on 32 vCPUs (AMD EPYC, Intel Xeon).", "relaxations with a learned potential, and not DFT (255 atoms): 13 s on one shared H100.", "single point with HSE06, 2 runs (255 atoms): 220 to 284 s each on one H200.", "single point with LAK, 2 runs (255 atoms): 1,233 to 2,442 s each on 32 vCPUs (AMD EPYC, Intel Xeon).", "single point with PBEsol, 2 runs (255 atoms): 559 to 770 s each on 32 vCPUs (AMD EPYC)."]}